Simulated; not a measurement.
{"material": "amorphous Sr₀.₇Ga₀.₃O₁.₁₅ on Ge", "family": "amorphous insulators on silicon, germanium and other cubic channels", "design": {"channel": "Ge", "host": "Sr", "guest": "Ga", "share": 0.3, "nitrogen": 0}, "what": "one periodic stack of amorphous Sr₀.₇Ga₀.₃O₁.₁₅ and Ge(001), with two interfaces", "formula": "Ga18Sr42Ge88O85", "method": "A stack is periodic, with two abrupt interfaces on Ge(001), and has no native oxide, interlayer, hydrogen or fixed charge. The insulator has just enough extra anions to take the electrons of the faces' cut bonds. The insulator was melted and quenched between the faces by the learned potential PET-MAD, with every mass set to 25 u, under restraints that keep the channel whole, its back bonds free of anions, the anions apart and the film unpolarised. Then r²SCAN relaxed it for up to about eight steps at one k-point, with the channel's inner planes held, and lined up the two sides by the potentials at their atoms. The insulator's edges are medians over 6 cells of the glass alone, which PET-MAD quenched and r²SCAN relaxed. They are from PBE0 with 1/ε∞ of exact exchange, in one snapshot of PET-MAD's zero-point and 300 K vibrations. The channel's edges are HSE06's at r²SCAN's lattice, with the valence edge raised as spin–orbit coupling raises r²SCAN's. The code is our DFT code, but for the channel's lattice and spin–orbit shift and the glass's ε∞, which are VASP's.", "check_against_measurements": {"summary": "This method failed its check, against internal photoemission from one group on 12 channels and photoemission from seven groups on silicon. Between channels, a change in the insulator's conduction edge over the channel's valence edge was 0.68 eV off (root mean square), where 0.5 was allowed and predicting no change gives 0.70. A change of insulator was 0.69 eV off for electrons, against 0.64, and 0.87 for holes, against 0.92. Without silica, both were about twice as far off as predicting no change. Against internal photoemission, the conduction edges of insulators other than silica lay 0.5 eV too low on silicon, on average, and 0.5 eV too high on germanium. Barriers for holes were 0.7 eV too high on average, and Al₂O₃'s and HfO₂'s on silicon 0.9 to 2.3 eV too high. Nine of the alloy channels weren't compared, SiGe among them. The channel's gap, which the barrier for electrons subtracts, is unchecked, as are the density, the permittivity and the bonds.", "properties": {}}, "caveats": ["The potential feels no long-range field, and it sets where the ions near the interface end up, and so the interface's dipole. Melting eight pairs again in r²SCAN moved their mean barriers by up to 0.7 eV, and the standard errors leave that out.", "A stack has a gap if r²SCAN gives it over 0.3 eV at its one k-point. The others are averaged in, and the mean is unsound if they are the majority.", "By our own rule, a cell is partly crystallised if its cations' strongest Bragg peak is over half a perfect crystal's. Glassy ones have 0.15 to 0.4 of it, and some lie between.", "The hybrid's gaps of these glasses can miss those of real films by about 2 eV either way. Silica's is 9.9 eV against a measured 8.9 (Afanas'ev and Stesmans, 2000)."], "this_stack": {"electron_barrier_ev": 1.964, "hole_barrier_ev": 2.415, "r2scan_gap_at_one_k_point_ev": 1.006}, "mean_of_all_stacks": {"electron_barrier_ev": 1.723, "hole_barrier_ev": 2.655, "percent_with_a_gap": 100.0}, "partly_crystallised": false, "strongest_bragg_peak_of_the_cations": 0.149, "mean_atom_of_the_channel_faces": {"bonds_to_insulator_anions": 2.0, "bonds_to_insulator_cations": 0.0, "bonds_along_the_face": 0.0, "share_with_under_four_bonds": 0.0}, "largest_force_left_ev_angstrom": 0.287, "quench_ps": 13.8, "structure_from_learned_potential": {"lattice_angstrom": [[11.361, 0.0, 0.0], [0.0, 11.361, 0.0], [0.0, 0.0, 36.203]], "sites_fractional": [["Ge", 0.0041, 0.9911, 0.386], ["Ge", 0.2855, 0.2775, 0.4004], ["Ge", 0.9778, 0.4671, 0.3888], ["Ge", 0.2549, 0.7552, 0.3953], ["Ge", 0.4704, 0.9742, 0.3932], ["Ge", 0.7724, 0.2515, 0.3898], ["Ge", 0.515, 0.4737, 0.3951], ["Ge", 0.7797, 0.7774, 0.3953], ["Ge", 0.1387, 0.3712, 0.3559], ["Ge", 0.3697, 0.1248, 0.3558], ["Ge", 0.1304, 0.863, 0.3506], ["Ge", 0.3849, 0.6174, 0.3596], ["Ge", 0.631, 0.3635, 0.3512], ["Ge", 0.8841, 0.1243, 0.3496], ["Ge", 0.6258, 0.8728, 0.356], ["Ge", 0.8717, 0.6224, 0.3543], ["Ge", 0.0088, 0.2535, 0.3138], ["Ge", 0.249, 0.0006, 0.3143], ["Ge", 0.9972, 0.7443, 0.3138], ["Ge", 0.2554, 0.5039, 0.3164], ["Ge", 0.4972, 0.2443, 0.3145], ["Ge", 0.7482, 0.9996, 0.3146], ["Ge", 0.5002, 0.7465, 0.3166], ["Ge", 0.7474, 0.4998, 0.3139], ["Ge", 0.125, 0.125, 0.2746], ["Ge", 0.375, 0.375, 0.2746], ["Ge", 0.125, 0.625, 0.2746], ["Ge", 0.375, 0.875, 0.2746], ["Ge", 0.625, 0.125, 0.2746], ["Ge", 0.875, 0.375, 0.2746], ["Ge", 0.625, 0.625, 0.2746], ["Ge", 0.875, 0.875, 0.2746], ["Ge", 0.0, 0.0, 0.2354], ["Ge", 0.25, 0.25, 0.2354], ["Ge", 0.0, 0.5, 0.2354], ["Ge", 0.25, 0.75, 0.2354], ["Ge", 0.5, 0.0, 0.2354], ["Ge", 0.75, 0.25, 0.2354], ["Ge", 0.5, 0.5, 0.2354], ["Ge", 0.75, 0.75, 0.2354], ["Ge", 0.125, 0.375, 0.1961], ["Ge", 0.375, 0.125, 0.1961], ["Ge", 0.125, 0.875, 0.1961], ["Ge", 0.375, 0.625, 0.1961], ["Ge", 0.625, 0.375, 0.1961], ["Ge", 0.875, 0.125, 0.1961], ["Ge", 0.625, 0.875, 0.1961], ["Ge", 0.875, 0.625, 0.1961], ["Ge", 0.0, 0.25, 0.1569], ["Ge", 0.25, 0.0, 0.1569], ["Ge", 0.0, 0.75, 0.1569], ["Ge", 0.25, 0.5, 0.1569], ["Ge", 0.5, 0.25, 0.1569], ["Ge", 0.75, 0.0, 0.1569], ["Ge", 0.5, 0.75, 0.1569], ["Ge", 0.75, 0.5, 0.1569], ["Ge", 0.125, 0.125, 0.1177], ["Ge", 0.375, 0.375, 0.1177], ["Ge", 0.125, 0.625, 0.1177], ["Ge", 0.375, 0.875, 0.1177], ["Ge", 0.625, 0.125, 0.1177], ["Ge", 0.875, 0.375, 0.1177], ["Ge", 0.625, 0.625, 0.1177], ["Ge", 0.875, 0.875, 0.1177], ["Ge", 0.0017, 0.0005, 0.0785], ["Ge", 0.2503, 0.2483, 0.0777], ["Ge", 0.9987, 0.5007, 0.0773], ["Ge", 0.2561, 0.7445, 0.0777], ["Ge", 0.5012, 0.9977, 0.0778], ["Ge", 0.7483, 0.2536, 0.0781], ["Ge", 0.5012, 0.5003, 0.0765], ["Ge", 0.7504, 0.7485, 0.077], ["Ge", 0.1279, 0.3753, 0.0387], ["Ge", 0.3767, 0.1243, 0.039], ["Ge", 0.1287, 0.8732, 0.0415], ["Ge", 0.3834, 0.6242, 0.035], ["Ge", 0.6266, 0.3791, 0.0367], ["Ge", 0.8787, 0.1295, 0.0409], ["Ge", 0.6257, 0.8717, 0.0377], ["Ge", 0.8728, 0.6249, 0.0366], ["Ge", 0.9834, 0.2689, 0.0002], ["Ge", 0.2689, 0.9756, 0.002], ["Ge", 0.0193, 0.7396, 0.0016], ["Ge", 0.2383, 0.5109, 0.998], ["Ge", 0.5149, 0.2358, 0.9993], ["Ge", 0.7397, 0.0188, 0.0036], ["Ge", 0.4947, 0.764, 0.9939], ["Ge", 0.7637, 0.4876, 0.9949], ["O", 0.2075, 0.6437, 0.6112], ["O", 0.7744, 0.9828, 0.7458], ["Sr", 0.0827, 0.6065, 0.9258], ["Sr", 0.5915, 0.3025, 0.472], ["O", 0.9067, 0.626, 0.8858], ["Ga", 0.2253, 0.1055, 0.5375], ["O", 0.9811, 0.2786, 0.6379], ["Sr", 0.229, 0.6672, 0.71], ["O", 0.9244, 0.6663, 0.6172], ["O", 0.463, 0.499, 0.6182], ["Sr", 0.0867, 0.2139, 0.8573], ["O", 0.6994, 0.4412, 0.5124], ["Sr", 0.0302, 0.2656, 0.574], ["Sr", 0.7952, 0.5577, 0.4653], ["O", 0.9072, 0.072, 0.5724], ["O", 0.6122, 0.4935, 0.4313], ["O", 0.8868, 0.8959, 0.4045], ["Ga", 0.8004, 0.3767, 0.5454], ["O", 0.4719, 0.9873, 0.8856], ["O", 0.2655, 0.2335, 0.8859], ["O", 0.3033, 0.4897, 0.6793], ["O", 0.5274, 0.7392, 0.9477], ["O", 0.7881, 0.9907, 0.9592], ["O", 0.3537, 0.0207, 0.5262], ["Sr", 0.9955, 0.0028, 0.9428], ["Sr", 0.3452, 0.4321, 0.7818], ["Ga", 0.5748, 0.9176, 0.8521], ["Ga", 0.7607, 0.3576, 0.7216], ["Sr", 0.226, 0.8617, 0.5962], ["Ga", 0.0703, 0.6858, 0.6395], ["O", 0.6236, 0.5641, 0.8478], ["Sr", 0.9925, 0.8506, 0.4648], ["Sr", 0.0376, 0.626, 0.5567], ["Sr", 0.0209, 0.1998, 0.4701], ["O", 0.0496, 0.5781, 0.6768], ["Sr", 0.7001, 0.6806, 0.9041], ["O", 0.9311, 0.5741, 0.8044], ["Sr", 0.5261, 0.0688, 0.5632], ["Ga", 0.3472, 0.5852, 0.639], ["Sr", 0.9849, 0.8294, 0.8604], ["O", 0.7297, 0.182, 0.4301], ["O", 0.7185, 0.8842, 0.8732], ["O", 0.4563, 0.3269, 0.8292], ["O", 0.372, 0.9839, 0.6253], ["O", 0.0922, 0.8474, 0.6486], ["Sr", 0.8405, 0.336, 0.9179], ["Sr", 0.2486, 0.2292, 0.9492], ["O", 0.1271, 0.5113, 0.8614], ["O", 0.1448, 0.5324, 0.7603], ["O", 0.9282, 0.4531, 0.5655], ["Ga", 0.7234, 0.9485, 0.6985], ["Sr", 0.1185, 0.3732, 0.6844], ["O", 0.7313, 0.513, 0.9488], ["Ga", 0.9635, 0.5201, 0.8528], ["Sr", 0.8567, 0.875, 0.6168], ["Ga", 0.2761, 0.3477, 0.4921], ["O", 0.8537, 0.0254, 0.6737], ["O", 0.4871, 0.7947, 0.8327], ["O", 0.5604, 0.9845, 0.703], ["O", 0.1107, 0.0236, 0.5084], ["Ga", 0.9921, 0.9728, 0.5404], ["O", 0.2068, 0.4913, 0.4881], ["Sr", 0.3965, 0.131, 0.8396], ["Sr", 0.496, 0.8768, 0.77], ["O", 0.3433, 0.0509, 0.7779], ["Ga", 0.32, 0.1367, 0.6174], ["O", 0.2152, 0.0149, 0.9581], ["O", 0.6711, 0.9846, 0.6037], ["O", 0.2375, 0.243, 0.4462], ["O", 0.7381, 0.7468, 0.7571], ["Sr", 0.3684, 0.4128, 0.8851], ["Sr", 0.6155, 0.0813, 0.9246], ["Sr", 0.8746, 0.6785, 0.7005], ["O", 0.7232, 0.3237, 0.5874], ["O", 0.9955, 0.7679, 0.7488], ["O", 0.715, 0.2111, 0.8855], ["O", 0.1759, 0.2525, 0.5204], ["O", 0.9934, 0.7867, 0.9567], ["O", 0.1284, 0.6253, 0.9911], ["Sr", 0.293, 0.016, 0.4619], ["O", 0.658, 0.118, 0.5138], ["Sr", 0.9987, 0.3805, 0.7808], ["Ga", 0.4971, 0.6353, 0.8244], ["O", 0.998, 0.6609, 0.4921], ["Sr", 0.5687, 0.6517, 0.7079], ["Sr", 0.1649, 0.9143, 0.7745], ["O", 0.0719, 0.0312, 0.4277], ["Ga", 0.1131, 0.5916, 0.4641], ["O", 0.0052, 0.522, 0.4328], ["O", 0.7538, 0.76, 0.4426], ["O", 0.3512, 0.8747, 0.4096], ["Sr", 0.5718, 0.1666, 0.7515], ["Sr", 0.5425, 0.8697, 0.6406], ["Ga", 0.2133, 0.6491, 0.85], ["O", 0.1924, 0.7459, 0.89], ["O", 0.2552, 0.1938, 0.6596], ["O", 0.8741, 0.989, 0.5023], ["O", 0.4438, 0.2248, 0.6015], ["O", 0.4651, 0.2524, 0.9542], ["O", 0.9177, 0.3642, 0.8524], ["O", 0.878, 0.3777, 0.9855], ["O", 0.7387, 0.5163, 0.7101], ["Sr", 0.336, 0.996, 0.6964], ["Sr", 0.4391, 0.3295, 0.6675], ["O", 0.4101, 0.3662, 0.4133], ["Sr", 0.0661, 0.081, 0.6527], ["O", 0.5911, 0.0305, 0.8141], ["O", 0.3695, 0.2632, 0.7357], ["O", 0.3527, 0.5752, 0.8399], ["O", 0.7189, 0.8024, 0.6744], ["Ga", 0.8055, 0.1136, 0.5322], ["O", 0.5045, 0.6043, 0.7733], ["Sr", 0.659, 0.3447, 0.8378], ["Sr", 0.7218, 0.5616, 0.784], ["O", 0.176, 0.7246, 0.4369], ["O", 0.9345, 0.9366, 0.8028], ["O", 0.3146, 0.8332, 0.7376], ["O", 0.9231, 0.3212, 0.7223], ["O", 0.1357, 0.7382, 0.8148], ["O", 0.6599, 0.2658, 0.6933], ["O", 0.0321, 0.8412, 0.5635], ["O", 0.4226, 0.3324, 0.5082], ["Ga", 0.851, 0.8536, 0.7689], ["O", 0.6286, 0.1275, 0.9913], ["O", 0.8822, 0.2528, 0.5196], ["O", 0.3782, 0.8725, 0.9857], ["Sr", 0.6987, 0.9928, 0.4593], ["O", 0.1576, 0.2433, 0.7921], ["O", 0.1837, 0.1001, 0.5873], ["O", 0.8801, 0.3555, 0.4074], ["Ga", 0.252, 0.1705, 0.7569], ["Ga", 0.0543, 0.6505, 0.78], ["Sr", 0.932, 0.1131, 0.734], ["Sr", 0.8603, 0.4595, 0.6297], ["Sr", 0.5203, 0.3948, 0.5666], ["O", 0.7222, 0.3311, 0.7723], ["O", 0.9911, 0.0352, 0.8785], ["O", 0.4089, 0.7161, 0.6632], ["O", 0.0211, 0.2221, 0.955], ["Sr", 0.3496, 0.8547, 0.9176], ["O", 0.2508, 0.4597, 0.9522], ["Sr", 0.7456, 0.1687, 0.6348], ["O", 0.4994, 0.0303, 0.4371], ["O", 0.144, 0.0842, 0.7257], ["Sr", 0.8022, 0.0579, 0.8441]]}, "structure_after_r2scan": {"lattice_angstrom": [[11.361, 0.0, 0.0], [0.0, 11.361, 0.0], [0.0, 0.0, 36.203]], "sites_fractional": [["Ge", 0.0009, 0.9862, 0.3852], ["Ge", 0.2822, 0.2708, 0.3977], ["Ge", 0.9777, 0.4785, 0.3896], ["Ge", 0.2598, 0.7584, 0.3927], ["Ge", 0.4723, 0.9793, 0.3917], ["Ge", 0.7781, 0.2574, 0.3903], ["Ge", 0.5062, 0.4691, 0.3935], ["Ge", 0.7781, 0.7733, 0.3939], ["Ge", 0.1361, 0.3756, 0.3568], ["Ge", 0.3694, 0.1233, 0.3539], ["Ge", 0.1296, 0.8628, 0.3495], ["Ge", 0.3836, 0.6166, 0.3585], ["Ge", 0.6308, 0.3635, 0.3513], ["Ge", 0.8865, 0.1274, 0.35], ["Ge", 0.6266, 0.8739, 0.3557], ["Ge", 0.8705, 0.6218, 0.3525], ["Ge", 0.0101, 0.2558, 0.3136], ["Ge", 0.2481, 0.9996, 0.3131], ["Ge", 0.9969, 0.7444, 0.3126], ["Ge", 0.2541, 0.5032, 0.3156], ["Ge", 0.4981, 0.2448, 0.3136], ["Ge", 0.7499, 0.0013, 0.3144], ["Ge", 0.5005, 0.7472, 0.3159], ["Ge", 0.7463, 0.4982, 0.313], ["Ge", 0.125, 0.125, 0.2746], ["Ge", 0.375, 0.375, 0.2746], ["Ge", 0.125, 0.625, 0.2746], ["Ge", 0.375, 0.875, 0.2746], ["Ge", 0.625, 0.125, 0.2746], ["Ge", 0.875, 0.375, 0.2746], ["Ge", 0.625, 0.625, 0.2746], ["Ge", 0.875, 0.875, 0.2746], ["Ge", 0.0, 0.0, 0.2354], ["Ge", 0.25, 0.25, 0.2354], ["Ge", 0.0, 0.5, 0.2354], ["Ge", 0.25, 0.75, 0.2354], ["Ge", 0.5, 0.0, 0.2354], ["Ge", 0.75, 0.25, 0.2354], ["Ge", 0.5, 0.5, 0.2354], ["Ge", 0.75, 0.75, 0.2354], ["Ge", 0.125, 0.375, 0.1961], ["Ge", 0.375, 0.125, 0.1961], ["Ge", 0.125, 0.875, 0.1961], ["Ge", 0.375, 0.625, 0.1961], ["Ge", 0.625, 0.375, 0.1961], ["Ge", 0.875, 0.125, 0.1961], ["Ge", 0.625, 0.875, 0.1961], ["Ge", 0.875, 0.625, 0.1961], ["Ge", 0.0, 0.25, 0.1569], ["Ge", 0.25, 0.0, 0.1569], ["Ge", 0.0, 0.75, 0.1569], ["Ge", 0.25, 0.5, 0.1569], ["Ge", 0.5, 0.25, 0.1569], ["Ge", 0.75, 0.0, 0.1569], ["Ge", 0.5, 0.75, 0.1569], ["Ge", 0.75, 0.5, 0.1569], ["Ge", 0.125, 0.125, 0.1177], ["Ge", 0.375, 0.375, 0.1177], ["Ge", 0.125, 0.625, 0.1177], ["Ge", 0.375, 0.875, 0.1177], ["Ge", 0.625, 0.125, 0.1177], ["Ge", 0.875, 0.375, 0.1177], ["Ge", 0.625, 0.625, 0.1177], ["Ge", 0.875, 0.875, 0.1177], ["Ge", 0.0001, 0.0025, 0.0795], ["Ge", 0.2471, 0.251, 0.0785], ["Ge", 0.997, 0.5022, 0.078], ["Ge", 0.2542, 0.7466, 0.0781], ["Ge", 0.5002, 0.9981, 0.0783], ["Ge", 0.7463, 0.2556, 0.0783], ["Ge", 0.4985, 0.5033, 0.0769], ["Ge", 0.7472, 0.7503, 0.0777], ["Ge", 0.1246, 0.3779, 0.0389], ["Ge", 0.3711, 0.1239, 0.0408], ["Ge", 0.1275, 0.8778, 0.0425], ["Ge", 0.3784, 0.6268, 0.0347], ["Ge", 0.6243, 0.3831, 0.0372], ["Ge", 0.8762, 0.1295, 0.0417], ["Ge", 0.6244, 0.8741, 0.0373], ["Ge", 0.8698, 0.6261, 0.0381], ["Ge", 0.9784, 0.2706, 0.0018], ["Ge", 0.264, 0.9805, 0.0019], ["Ge", 0.0127, 0.746, 0.0048], ["Ge", 0.2277, 0.5189, 0.9979], ["Ge", 0.5082, 0.2374, 0.0033], ["Ge", 0.7367, 0.0238, 0.0034], ["Ge", 0.4866, 0.7709, 0.9945], ["Ge", 0.764, 0.4898, 0.9955], ["O", 0.1935, 0.6544, 0.612], ["O", 0.7801, 0.0198, 0.7361], ["Sr", 0.0696, 0.6357, 0.9258], ["Sr", 0.5787, 0.2907, 0.4684], ["O", 0.8948, 0.6432, 0.8856], ["Ga", 0.213, 0.1114, 0.5331], ["O", 0.9825, 0.2882, 0.6392], ["Sr", 0.2277, 0.6897, 0.7106], ["O", 0.9108, 0.6644, 0.62], ["O", 0.4273, 0.4945, 0.6129], ["Sr", 0.0863, 0.2084, 0.8475], ["O", 0.6836, 0.4365, 0.5101], ["Sr", 0.0185, 0.2676, 0.5719], ["Sr", 0.7783, 0.5434, 0.4606], ["O", 0.8982, 0.0738, 0.5684], ["O", 0.5976, 0.4902, 0.431], ["O", 0.8803, 0.8947, 0.4029], ["Ga", 0.7881, 0.3761, 0.5427], ["O", 0.4714, 0.022, 0.8878], ["O", 0.2435, 0.2514, 0.8849], ["O", 0.2975, 0.5006, 0.6814], ["O", 0.522, 0.7449, 0.9487], ["O", 0.7818, 0.0069, 0.9582], ["O", 0.335, 0.0162, 0.5225], ["Sr", 0.991, 0.0108, 0.941], ["Sr", 0.3247, 0.4633, 0.7843], ["Ga", 0.566, 0.9416, 0.8539], ["Ga", 0.7393, 0.398, 0.7234], ["Sr", 0.2125, 0.8683, 0.5924], ["Ga", 0.0572, 0.7025, 0.6401], ["O", 0.6117, 0.5935, 0.8486], ["Sr", 0.9865, 0.836, 0.463], ["Sr", 0.0258, 0.628, 0.5596], ["Sr", 0.0071, 0.1932, 0.4667], ["O", 0.0525, 0.6101, 0.681], ["Sr", 0.6926, 0.696, 0.9055], ["O", 0.9188, 0.6007, 0.805], ["Sr", 0.5116, 0.0648, 0.5539], ["Ga", 0.3334, 0.5929, 0.6388], ["Sr", 0.9539, 0.8521, 0.8569], ["O", 0.7421, 0.185, 0.431], ["O", 0.7129, 0.9033, 0.8709], ["O", 0.4367, 0.3643, 0.8326], ["O", 0.355, 0.9878, 0.6241], ["O", 0.0707, 0.8664, 0.643], ["Sr", 0.8536, 0.3431, 0.9157], ["Sr", 0.2416, 0.2379, 0.9482], ["O", 0.1182, 0.5465, 0.8624], ["O", 0.1361, 0.568, 0.7619], ["O", 0.9147, 0.4527, 0.5639], ["Ga", 0.7213, 0.9678, 0.6905], ["Sr", 0.1092, 0.3982, 0.6835], ["O", 0.7377, 0.5242, 0.9497], ["Ga", 0.9564, 0.5398, 0.8524], ["Sr", 0.8444, 0.8817, 0.612], ["Ga", 0.2717, 0.335, 0.4856], ["O", 0.8351, 0.0447, 0.6604], ["O", 0.4605, 0.8172, 0.8465], ["O", 0.5649, 0.0215, 0.6892], ["O", 0.0981, 0.0269, 0.5063], ["Ga", 0.9804, 0.9715, 0.537], ["O", 0.2273, 0.4757, 0.4673], ["Sr", 0.3891, 0.1627, 0.8417], ["Sr", 0.4123, 0.8984, 0.7841], ["O", 0.2629, 0.0693, 0.7946], ["Ga", 0.3204, 0.1436, 0.6137], ["O", 0.2094, 0.0245, 0.959], ["O", 0.6511, 0.9758, 0.5944], ["O", 0.2347, 0.2263, 0.4426], ["O", 0.7138, 0.7853, 0.7556], ["Sr", 0.3213, 0.4446, 0.8836], ["Sr", 0.6099, 0.1148, 0.9266], ["Sr", 0.859, 0.6835, 0.6987], ["O", 0.7105, 0.3264, 0.5854], ["O", 0.9666, 0.789, 0.7473], ["O", 0.7067, 0.2397, 0.8848], ["O", 0.1613, 0.258, 0.5159], ["O", 0.9779, 0.7992, 0.9613], ["O", 0.1189, 0.6326, 0.9919], ["Sr", 0.2808, 0.0065, 0.458], ["O", 0.6511, 0.1172, 0.5088], ["Sr", 0.9882, 0.41, 0.7785], ["Ga", 0.4808, 0.6646, 0.8289], ["O", 0.0397, 0.6642, 0.4958], ["Sr", 0.5547, 0.7071, 0.7137], ["Sr", 0.1094, 0.9511, 0.7653], ["O", 0.0668, 0.0206, 0.4276], ["Ga", 0.1262, 0.5929, 0.4608], ["O", 0.995, 0.5546, 0.4313], ["O", 0.7572, 0.7509, 0.4414], ["O", 0.3581, 0.8752, 0.407], ["Sr", 0.5904, 0.1665, 0.747], ["Sr", 0.5289, 0.8711, 0.6356], ["Ga", 0.1957, 0.6885, 0.8493], ["O", 0.1764, 0.779, 0.8907], ["O", 0.2573, 0.2086, 0.6553], ["O", 0.8642, 0.9849, 0.499], ["O", 0.4591, 0.2161, 0.601], ["O", 0.4567, 0.2562, 0.9586], ["O", 0.9249, 0.3805, 0.8505], ["O", 0.8712, 0.3752, 0.9864], ["O", 0.6959, 0.5515, 0.7159], ["Sr", 0.3421, 0.0378, 0.6934], ["Sr", 0.4289, 0.3448, 0.6657], ["O", 0.409, 0.3544, 0.4111], ["Sr", 0.0637, 0.0878, 0.6471], ["O", 0.5658, 0.042, 0.812], ["O", 0.3776, 0.2184, 0.7355], ["O", 0.3323, 0.608, 0.8397], ["O", 0.7114, 0.8172, 0.6715], ["Ga", 0.7967, 0.1127, 0.5283], ["O", 0.482, 0.6579, 0.7774], ["Sr", 0.6407, 0.3772, 0.8387], ["Sr", 0.7064, 0.604, 0.7855], ["O", 0.1849, 0.7308, 0.4347], ["O", 0.9071, 0.9613, 0.8017], ["O", 0.2869, 0.8787, 0.7334], ["O", 0.9049, 0.3918, 0.7181], ["O", 0.1193, 0.7756, 0.8131], ["O", 0.6751, 0.2837, 0.6925], ["O", 0.0152, 0.8414, 0.5617], ["O", 0.4113, 0.3112, 0.5072], ["Ga", 0.8296, 0.8891, 0.7645], ["O", 0.6222, 0.1306, 0.995], ["O", 0.8723, 0.2538, 0.5173], ["O", 0.3721, 0.8783, 0.9852], ["Sr", 0.6979, 0.9889, 0.4549], ["O", 0.1691, 0.3066, 0.7875], ["O", 0.182, 0.1142, 0.5838], ["O", 0.8783, 0.3688, 0.4093], ["Ga", 0.2337, 0.1887, 0.7589], ["Ga", 0.038, 0.6819, 0.7794], ["Sr", 0.8968, 0.1794, 0.7096], ["Sr", 0.8429, 0.4494, 0.6282], ["Sr", 0.5081, 0.3937, 0.5629], ["O", 0.7106, 0.3539, 0.7729], ["O", 0.97, 0.0565, 0.8775], ["O", 0.4016, 0.721, 0.6622], ["O", 0.0192, 0.2238, 0.9574], ["Sr", 0.3538, 0.8693, 0.9141], ["O", 0.2388, 0.4715, 0.9519], ["Sr", 0.6799, 0.1626, 0.6289], ["O", 0.4976, 0.038, 0.4356], ["O", 0.1117, 0.1357, 0.7254], ["Sr", 0.7877, 0.0869, 0.8428]]}, "definitions": "The barrier for holes is the channel's valence edge less the insulator's, and that for electrons is the insulator's conduction edge less the channel's. By our own rule, the glass's valence edge passes over one filled level for every 20 anions, which in oxides usually puts it 0.2 to 0.7 eV under the highest, and with nitrogen can put it further. Its conduction edge passes over up to as many empty levels that are spread over fewer than ten atoms.", "run_times": ["r²SCAN and HSE06 on the channel's crystal in our DFT code (8 atoms): 44 s on 16 vCPUs (Intel Xeon).", "melt, quench and vibrations of the glass with PET-MAD, 6 runs (101 atoms): 929 to 975 s each on 4 vCPUs (Intel Xeon).", "r²SCAN relaxation of the glass in our DFT code, 6 runs (101 atoms): 271 to 948 s each on 16 vCPUs (Intel Xeon).", "levels of the glass in our DFT code, once with HSE06 and twice with dielectric-dependent PBE0, 6 runs (101 atoms): 390 to 1,043 s each on 16 vCPUs (Intel Xeon).", "melt and quench of the insulator on the channel with PET-MAD, 10 runs (233 atoms): 810 to 2,174 s each on 16 vCPUs (AMD EPYC).", "r²SCAN relaxation of the stack in our DFT code, 10 runs (233 atoms): 256 to 824 s each on 16 vCPUs (AMD EPYC, Intel Xeon)."]}